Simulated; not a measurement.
{"formula": "Sn2Te5", "space_group": "C2/m", "property": "point defect", "of": {"defect": "Te vacancy", "site": ["Te", "4i", 0.1191, 0, 0.5709]}, "method": {"name": "r²SCAN+rVV10 supercell at one k-point, searched from several starting structures in PBEsol, corrected for its size, and set against HSE06's band edges", "program": "VASP 6.6.1, with our DFT code for the band edges and the permittivity, and pydefect 0.10.1 for the correction", "known_error": "Seven anion vacancies' levels were 0.6 eV from measured ones on average; formation energies were 0.5 eV off for Schottky and Frenkel pairs, nearly all in halides, and a like calculation of neutral oxygen vacancies was 0.8 eV off."}, "notes": ["Charges from +2 to −2 were calculated, in a supercell of 49 atoms whose images lie 9.7 Å apart. There, at one mean-value k-point, away from Γ, VASP relaxed 17 defect structures with PBEsol, and then, with r²SCAN+rVV10, the best at each charge that the defect held. A relaxation stops, often at its first step in the second functional, once it is predicted to gain under 4 meV more in the first or 8 meV in the second, and that gain is counted. One that runs out of steps may have up to 50 meV left. The size correction (after Kumagai and Oba) uses a static permittivity of 18 to 105 by axis. Of three sites it is on the one that is lowest at a charge of 0, by 0.21 and 0.83 eV in PBEsol. Its other charges were started only there, and on another site its levels may differ."], "caution": "Some of these results are doubtful; see the notes after them.", "structure": {"cell": {"a": 14.419, "b": 4.288, "c": 9.673, "beta": 124.97}, "sites": [["Sn", "4i", 0.3779, 0, 0.6386], ["Te", "2a", 0, 0, 0], ["Te", "4i", 0.1191, 0, 0.5709], ["Te", "4i", 0.3899, 0, 0.0872]], "relaxed_in": "r²SCAN+rVV10", "starting_structure": "a calculated one from the Alexandria database"}, "values": {"stable_charges": null, "transition_levels": null, "formation_energy_with_fermi_level_at_valence_band_top_eV": null, "formation_energy_with_fermi_level_in_mid_gap_eV": null}, "ground_state": {"method": "r²SCAN+rVV10", "program": "our DFT code", "energy_above_hull_meV_per_atom": 74, "magnetic_order": "none"}, "notes_on_the_results": {"notes": ["The band edges are HSE06's, by our DFT code, 0.4 eV apart. Aligned by the mean electrostatic potential, HSE06's valence-band top lies 0.10 eV below r²SCAN+rVV10's, and its conduction-band bottom 0.11 eV above r²SCAN+rVV10's, whose gap is 0.18 eV with the supercell's settings. These values leave out spin–orbit coupling, which narrows the ground state's gap by 0.05 eV. Unless it is said below, a deep level stays put while those edges move, so its depth changes by that edge's shift.", "The defect's levels aren't settled, since at a charge of +2 the whole cell rearranged. Started from the same rearrangement, the perfect supercell gains nothing that matters in PBEsol, so the rearrangement is the defect's own, and reaches too far for this cell.", "The study goes on without counting those runs of the defect, so none of the numbers below is settled. As the Fermi level rises through the gap, the defect's charge goes from 0 to −2. (0/−2) isn't settled: at a charge of −1, its hole might trap itself in so polar a crystal, and no distortion that would trap it was calculated. Whatever that state's energy, the charges 0 and −2 cross 0.14 eV above the valence-band top and 0.25 eV below the conduction-band bottom. The charge of 0 may not be stable at all, since the state at a charge of −1 may lie lower.", "At a charge of 0, its nearest Te (at first 2.88 Å away) moves about 0.65 Å inwards, and its 3 nearest Sn (at first 2.97 to 3.40 Å away) move by up to 0.3 Å outwards and 0.7 Å inwards, and one Sn and one Te have formed a bond of 3.11 Å. At a charge of −2, its nearest Te (at first 2.88 Å away) moves about 0.8 Å inwards, and its 3 nearest Sn (at first 2.97 to 3.40 Å away) move by 0.3 to 0.7 Å inwards, and one Sn and one Te have formed a bond of 3.00 Å.", "Formation energy, not settled: 0.59 eV with the Fermi level in mid-gap (0.70 eV at the valence-band top and 0.20 eV at the conduction-band bottom), under the conditions of growth that favour the defect most, with a chemical potential, counted from the element at 0 K, of 0.00 eV for Te, in equilibrium with elemental Te. These energies put the crystal 74 meV per atom above its competing phases of other formulas, so it is taken as level with them, which narrows the chemical potentials' range or fixes them.", "At a charge of +2 at least one starting structure didn't settle, or rearranged the whole cell, and is left out.", "These further numbers aren't settled. A state at a charge of −1 isn't counted, since a carrier might trap itself more deeply. Another state at a charge of +2 isn't counted, since the whole cell rearranged. If they are counted, then by r²SCAN+rVV10's own states, at +2, +1, 0, −1 and −2, the metastable (−1/−2) lies 0.03 eV above the valence-band top, and the uncounted state at a charge of +2 misses being stable by 0.08 eV.", "The remaining notes are on the crystal's structure and ground state.", "In r²SCAN+rVV10, a gap as narrow as this crystal's is often half the real one, or less."]}, "run_times": {"this_property": ["Our DFT code, r²SCAN single point, 2 runs (7 atoms): 7 s (180 k-points) and 10 s (48 k-points) on 4 vCPUs.", "Our DFT code, r²SCAN single point with band energies, 2 runs (7 atoms, 108 k-points): 18 s (bands at 27 k-points) and 40 s (bands at 169 k-points) on 4 vCPUs (Intel Xeon Platinum 8375C).", "Our DFT code, HSE06 single point with band energies, 2 runs (7 atoms, 81 k-points): 2.7 min (bands at 5 k-points) and 4.6 min (bands at 8 k-points) on 16 vCPUs.", "Our DFT code, r²SCAN single point with band energies (7 atoms, 81 k-points, bands at 4 k-points): 14 s on 4 vCPUs (Intel Xeon Platinum 8488C).", "Our DFT code, r²SCAN DFPT Γ-point phonons, permittivity and Born charges with their ground state (7 atoms, 180 k-points, 300-point k-mesh for the density and further k-points of its own for the field's response): 25 min on 4 vCPUs (Intel Xeon Platinum 8124M).", "Our DFT code, r²SCAN DFPT Γ-point phonons with their ground state (7 atoms, 648 k-points): 4.9 min on 16 vCPUs (Intel Xeon).", "pydefect, finite-size charge corrections, 17 runs: 2 to 3 s each on 4 vCPUs (AMD EPYC), summing to 44 s.", "Its runs, timed or not, include those on the perfect crystal, and any on an element, but not those behind its hull of competing phases."]}}